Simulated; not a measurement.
{"formula": "PtBi", "space_group": "P6_3/mmc", "property": "relaxed structure and formation energy", "method": {"name": "r²SCAN", "program": "dft", "known_error": "On compounds other than oxides and halides in our tests, it missed measured formation enthalpies by 0.06 eV per atom and volumes by 1.6% on average."}, "notes": ["A learned potential took the relaxation's first steps, and DFT finished it. No distortion of lower symmetry was looked for, except any that an order of spins or orbitals brings, so the crystal may be unstable against one.", "The values with spin–orbit coupling rest on a further run, with no atom moved. All the others leave it out. In our tests on four compounds of Pb, formation energies lay 0.12 eV per atom below measured enthalpies on average without the coupling, and 0.03 below with it.", "The hull is built from a list of measured and predicted phases of these elements, in the same method. Most of those were relaxed by a learned potential and then loosely by DFT, which in a few left the potential's cell as it was.", "In our tests the cohesive energies of 22 transition metals missed by 0.4 eV per atom on average, and a compound carries its elements' errors in proportion.", "Without spin–orbit coupling, which lowers free atoms of Tl, Pb, Bi and Po, the cohesive energy is too high.", "The states at the Fermi level are averaged over about 0.1 eV.", "The formation energy is relative to fcc Pt and rhombohedral Bi.", "The relaxed crystal is itself among the listed phases, one from the Materials Project."], "structure": {"cell": {"a": 4.38, "c": 5.539}, "sites": [["Pt", "2a", 0, 0, 0], ["Bi", "2c", "1/3", "2/3", 0.25]], "relaxed_in": "r²SCAN", "before_relaxation": {"source": "a measured one from the Crystallography Open Database", "space_group": "P6_3/mmc", "cell": {"a": 4.315, "c": 5.49}, "sites": [["Pt", "2a", 0, 0, 0], ["Bi", "2c", "1/3", "2/3", 0.25]]}}, "values": {"formation_energy_eV_per_atom": -0.278, "energy_above_hull_meV_per_atom": 0, "cohesive_energy_eV_per_atom": 4.26, "band_gap_eV": 0.0, "states_at_fermi_level_per_eV_per_atom": 0.44, "unenhanced_sommerfeld_coefficient_mJ_per_K2_per_mol_of_atoms": 1.05, "density_g_per_cm3": 14.58, "volume_Å3_per_atom": 23.01, "magnetic_order": "none", "formation_energy_with_spin_orbit_eV_per_atom": -0.15, "band_gap_with_spin_orbit_eV": 0.0, "states_at_fermi_level_with_spin_orbit_per_eV_per_atom": 0.46, "dimensions_of_bonding": 3, "is_polar": false, "nearest_neighbours_Å": {"Pt–Pt": 2.77, "Pt–Bi": 2.88}, "neighbours": {"Pt": "2 Pt at 2.77 Å and 6 Bi at 2.88 Å", "Bi": "6 Pt at 2.88 Å"}, "shortest_distances_of_other_pairs_Å": {"Bi–Bi": 3.75}, "lowest_mixture_of_other_formulas": [{"formula": "Pt3Bi4", "space_group": "C2/m", "share_of_atoms": 0.875, "formation_energy_eV_per_atom": -0.255, "structure_is_from": "Alexandria"}, {"formula": "Pt", "share_of_atoms": 0.125}], "energy_above_that_mixture_meV_per_atom": -54}, "measured": ["Measured at an unlisted temperature: a = 4.315 Å and c = 5.490 Å (Wyckoff, Crystal Structures, volume 1, 1963; COD 9008911). The relaxed volume is 4.0% larger.", "The measured Debye temperature is 158 K, from the low-temperature heat capacity, on a single crystal (Sharma et al., arXiv:2511.15944, 2025).", "The measured electron–phonon coupling is 0.526, by McMillan's formula from the critical temperature, on a single crystal (Sharma et al., arXiv:2511.15944, 2025).", "Measured: band gap 0 eV (B8_1, a metal, no gap).", "Measured: volume 22.13 Å³/atom (diffraction)."], "notes_on_the_results": {"notes": ["Learned potentials relaxed some other structures of this formula and put them higher, and DFT didn't calculate them, so one may still be lower. Of those with another symmetry than this one, the nearest are in space groups Pnma and P2_1/c, and are estimated to lie about 75 and 80 meV per atom higher.", "No lower state came from starting with parallel spins."]}, "run_times": {"relaxation_and_ground_state": ["r²SCAN single point, 4 runs (4 atoms): from 2 s (448 k-points, light settings) to 8 s (448 k-points, spin-polarised, light settings) on 4 vCPUs (AMD EPYC), summing to 19 s.", "r²SCAN relaxation (4 atoms, 567 k-points, 5 steps): 19 s on 4 vCPUs (Intel Xeon).", "r²SCAN relaxation (4 atoms, 2,700 k-points, 6 steps): 41 s on 16 vCPUs (AMD EPYC).", "r²SCAN single point with band energies (4 atoms, 567 k-points, bands at 201 k-points): 7 s on 4 vCPUs (AMD EPYC).", "r²SCAN single point with density of states (4 atoms, 1,859 k-points): 7 s on 4 vCPUs (AMD EPYC).", "r²SCAN+SOC single point with density of states (4 atoms, 1,859 k-points): 21 s on 16 vCPUs (AMD EPYC).", "Together these used 20 vCPU-minutes."]}}